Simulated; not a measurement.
{"material": "amorphous In₇₃Ga₁₈Zn₉ oxide", "family": "amorphous oxide semiconductors", "design": {"base": "In", "second": "Ga", "second_percent": 18, "third": "Zn", "third_percent": 9, "fourth": null, "fourth_percent": 0}, "nominal_atomic_percent": {"Ga": 7.33, "In": 29.74, "O": 59.27, "Zn": 3.67}, "method": "One cell of this glass, which learned potentials quenched from the melt and DFT then relaxed. One cell's values scatter about the glass's. Springs kept the hot anions from pairing. So fast a quench leaves more disorder than a real glass has, and the composition may really crystallise or unmix. VASP then calculated the cells in r²SCAN+rVV10 at one k-point, without spin. A cell counts as relaxed if no force is over 0.15 eV/Å. A learned potential proposes how the ions follow a strain or a field, and directions in which it slides are pinned. That can leave one cell's modulus a fifth too high. The moduli are Voigt's averages, an upper bound. Neighbours are counted within 1.32 times the cation's usual distance to its three nearest anions, and their means are over the cations. The mean bond length averages each kind of bond's median. The formation energy is from the elements' crystals and molecules, whose runs had their own cutoff and k-meshes, with no correction. The electrons' responses are plain r²SCAN's. ε∞ is from our DFT code, by perturbation theory on a 3×3×3 mesh, with the cells as VASP had relaxed them. The ions' part of κ is VASP's, with Born charges from a finite field at one k-point. The spectrum is VASP's, of independent electrons on a 3×3×3 mesh, with the empty bands raised by HSE06's shift. Tauc's line is fitted where α is 30,000 to 200,000 per cm, and no gap is given where it ends well below the cells' lowest transitions. The index is at 633 nm, from our DFT code's ε∞, with that spectrum's dispersion.", "check_against_measurements": {"summary": "Against measurements on dense films and bulk glasses of oxides and oxynitrides, this method's mean error, and its root-mean-square error in a change, were: density 1% low and 5% (45 cases); Young's modulus 18% low and 21% (29 cases); index 1% high and 3% (34 cases); dielectric constant κ 3% low and 37% (76 cases); Tauc gap 13% low and 23% (31 cases, and 1 with no value). Over amorphous materials of all sorts, they were 1% high and 2% for 50 bond lengths, and 1% high and 13% for 53 coordination numbers. No formation energy or thermal conductivity was compared. Those cases had ε∞ from VASP's finite field at one k-point, so the index and κ with our DFT code's ε∞ haven't been compared with measurements.", "properties": {"density": {"bar": "met", "least_change_taken_as_resolved": "12%"}, "Young's modulus": {"bar": "missed, with an error in a change of 21% (23% among films), against a bar of 11% and 64% for predicting no change", "least_change_taken_as_resolved": "26%"}, "refractive index": {"bar": "missed, with an error in a change of 4.1% among films, against a bar of 3.5% and 19% for predicting no change", "least_change_taken_as_resolved": "7%"}, "dielectric constant κ": {"bar": "missed, with an error in a change of 37% (45% among films), against a bar of 15% and 90% for predicting no change", "least_change_taken_as_resolved": "57%"}, "mean bond length": {"bar": "missed, with an error in a change of 2.7% among films, against a bar of 2% and 22% for predicting no change", "least_change_taken_as_resolved": "4%"}, "mean coordination number": {"bar": "missed, with an error in a change of 13% (15% among films), against a bar of 10% and 69% for predicting no change", "least_change_taken_as_resolved": "17%"}}}, "atoms_in_the_cell": {"Ga": 8, "In": 30, "O": 60, "Zn": 3}, "density_g_per_cm3": 6.615, "youngs_modulus_gpa": 121.375, "mean_coordination": 5.463, "mean_bond_length_angstrom": 2.119, "formation_energy_ev_per_atom": -1.827, "static_dielectric_constant": 14.209, "refractive_index": 2.154, "bulk_modulus_gpa": 112.29, "shear_modulus_gpa": 45.98, "electronic_dielectric_constant": 4.376, "hse06_gap_between_levels_at_gamma_ev": 2.296, "failures": [], "structure_from_the_learned_potential": {"cubic_cell_side_angstrom": 10.929, "positions_angstrom": {"Ga": [[3.66, 2.884, 6.014], [2.993, 0.812, 8.499], [4.839, 9.502, 2.903], [5.327, 1.642, 3.757], [4.715, 7.579, 5.437], [7.532, 4.043, 3.774], [2.532, 7.74, 9.765], [5.255, 7.786, 0.117]], "In": [[2.558, 7.303, 2.364], [7.602, 6.92, 2.202], [10.686, 6.531, 0.181], [8.438, 9.782, 7.066], [0.365, 9.87, 9.544], [1.57, 4.146, 8.277], [10.187, 6.428, 3.828], [6.696, 0.187, 0.895], [4.463, 5.928, 8.124], [7.35, 1.937, 6.323], [8.767, 1.065, 9.596], [7.681, 9.756, 4.021], [9.325, 3.746, 1.092], [1.39, 3.452, 3.235], [10.849, 9.205, 4.696], [10.502, 6.899, 7.689], [9.838, 9.742, 1.506], [5.132, 10.799, 6.249], [4.486, 4.797, 3.02], [0.856, 1.843, 0.128], [6.315, 4.091, 0.419], [3.446, 10.811, 0.595], [0.492, 1.158, 6.812], [2.253, 5.787, 5.392], [3.16, 4.8, 0.18], [7.791, 6.771, 6.2], [9.109, 4.129, 8.836], [2.068, 0.304, 3.675], [9.649, 1.47, 3.567], [5.673, 2.352, 8.985]], "O": [[2.281, 5.048, 2.146], [6.369, 8.491, 2.959], [7.768, 2.568, 8.29], [10.646, 5.531, 9.354], [10.437, 0.2, 0.085], [6.878, 0.169, 7.461], [8.299, 0.025, 2.351], [2.275, 1.212, 1.674], [4.598, 9.317, 4.826], [5.139, 9.543, 0.759], [9.267, 10.692, 5.173], [3.047, 3.877, 4.484], [8.135, 5.795, 4.265], [3.221, 7.367, 6.555], [4.51, 3.599, 1.308], [1.63, 7.234, 0.479], [7.171, 8.725, 5.759], [2.434, 2.086, 7.186], [3.774, 1.239, 4.736], [8.196, 2.826, 2.54], [8.934, 5.298, 7.096], [4.274, 6.613, 1.171], [9.981, 8.446, 10.763], [0.23, 4.718, 4.409], [4.178, 1.144, 9.849], [3.916, 6.554, 4.046], [3.385, 4.523, 6.97], [3.639, 10.321, 7.551], [5.181, 4.372, 9.52], [1.334, 10.29, 5.79], [5.751, 6.444, 6.485], [2.362, 9.559, 10.297], [0.824, 5.496, 6.837], [9.911, 10.89, 8.064], [8.126, 4.75, 10.629], [5.795, 3.37, 4.179], [9.91, 2.7, 10.261], [0.646, 1.795, 4.576], [1.139, 7.447, 3.954], [5.232, 2.195, 6.882], [9.675, 5.775, 1.812], [9.911, 7.637, 5.715], [8.65, 7.969, 8.137], [8.646, 2.962, 5.09], [0.153, 10.466, 3.031], [6.86, 2.002, 10.783], [10.695, 3.02, 7.501], [1.115, 8.249, 8.391], [5.187, 0.457, 2.375], [9.174, 8.265, 2.973], [7.043, 7.396, 0.225], [6.558, 0.637, 4.752], [2.639, 5.855, 9.318], [6.592, 5.107, 2.316], [1.257, 0.796, 9.044], [1.911, 3.394, 10.193], [4.444, 7.694, 9.397], [7.821, 10.287, 10.309], [10.872, 2.641, 1.982], [3.023, 9.48, 2.554]], "Zn": [[8.126, 8.395, 9.94], [2.346, 9.03, 6.927], [10.165, 4.123, 5.97]]}}, "structure_relaxed_by_dft": {"cubic_cell_side_angstrom": 10.9, "positions_angstrom": {"Ga": [[3.653, 2.866, 5.991], [2.985, 0.792, 8.493], [4.817, 9.475, 2.888], [5.312, 1.644, 3.76], [4.72, 7.558, 5.407], [7.519, 4.031, 3.767], [2.535, 7.734, 9.736], [5.244, 7.777, 0.105]], "In": [[2.552, 7.286, 2.356], [7.584, 6.899, 2.201], [10.679, 6.497, 0.19], [8.423, 9.746, 7.052], [0.366, 9.844, 9.529], [1.564, 4.126, 8.25], [10.168, 6.4, 3.819], [6.668, 0.203, 0.892], [4.443, 5.921, 8.089], [7.35, 1.932, 6.303], [8.736, 1.06, 9.562], [7.65, 9.727, 4.019], [9.271, 3.727, 1.083], [1.402, 3.414, 3.192], [10.81, 9.182, 4.669], [10.485, 6.88, 7.671], [9.794, 9.717, 1.491], [5.142, 10.748, 6.257], [4.481, 4.777, 3.018], [0.841, 1.846, 0.131], [6.29, 4.087, 0.421], [3.429, 10.818, 0.619], [0.487, 1.157, 6.787], [2.247, 5.761, 5.361], [3.167, 4.776, 0.168], [7.77, 6.751, 6.195], [9.09, 4.118, 8.804], [2.058, 0.298, 3.695], [9.621, 1.459, 3.553], [5.659, 2.35, 8.957]], "O": [[2.251, 5.039, 2.112], [6.342, 8.445, 2.97], [7.743, 2.576, 8.258], [10.631, 5.509, 9.327], [10.405, 0.206, 0.092], [6.881, 0.169, 7.468], [8.261, 0.02, 2.349], [2.267, 1.264, 1.717], [4.563, 9.307, 4.815], [5.118, 9.527, 0.763], [9.24, 10.67, 5.173], [3.046, 3.856, 4.451], [8.124, 5.781, 4.259], [3.225, 7.333, 6.535], [4.498, 3.563, 1.32], [1.625, 7.263, 0.483], [7.114, 8.704, 5.763], [2.426, 2.071, 7.175], [3.76, 1.225, 4.739], [8.131, 2.794, 2.515], [8.917, 5.275, 7.064], [4.259, 6.591, 1.148], [9.967, 8.414, 10.731], [0.259, 4.7, 4.375], [4.175, 1.146, 9.843], [3.907, 6.543, 4.016], [3.378, 4.504, 6.945], [3.644, 10.274, 7.546], [5.152, 4.368, 9.495], [1.334, 10.261, 5.762], [5.743, 6.385, 6.445], [2.371, 9.564, 10.267], [0.825, 5.483, 6.809], [9.892, 10.86, 8.038], [8.093, 4.753, 10.585], [5.781, 3.373, 4.204], [9.879, 2.696, 10.229], [0.642, 1.796, 4.577], [1.136, 7.44, 3.945], [5.227, 2.172, 6.861], [9.638, 5.754, 1.811], [9.877, 7.625, 5.707], [8.624, 7.931, 8.113], [8.644, 2.945, 5.057], [0.143, 10.452, 3.014], [6.851, 2.005, 10.75], [10.657, 3.01, 7.479], [1.119, 8.236, 8.363], [5.161, 0.464, 2.371], [9.152, 8.253, 2.978], [7.031, 7.377, 0.233], [6.549, 0.63, 4.746], [2.631, 5.847, 9.292], [6.564, 5.097, 2.315], [1.241, 0.804, 9.028], [1.908, 3.381, 10.169], [4.452, 7.698, 9.341], [7.808, 10.251, 10.301], [10.809, 2.628, 1.981], [2.991, 9.466, 2.542]], "Zn": [[8.111, 8.362, 9.912], [2.35, 8.998, 6.887], [10.156, 4.108, 5.933]]}}, "run_times": ["r²SCAN response to a field in our DFT code, 4 runs (98 to 101 atoms): 25 to 35 s each on one H100."]}